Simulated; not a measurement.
{"formula": "Ba3GeN", "space_group": "C2/m", "property": "band gap", "method": {"name": "HSE06, without phonons or spin–orbit coupling, but for the values that name the coupling", "program": "dft", "known_error": "In our tests on 27 semiconductors to which it gave under 1 eV, HSE06 missed the measured gap by 0.2 eV on average."}, "notes": ["HSE06's band edges were sought on its k-mesh, at points where the ground state's bands lie at or near their edges, and where its own levels pointed to a narrower gap. So a place that symmetry doesn't fix is usually taken from those bands, and is only rough.", "Coordinates of k are in the reciprocal axes of the conventional cell."], "structure": {"cell": {"a": 7.248, "b": 12.422, "c": 7.729, "beta": 108.89}, "sites": [["Ba", "4i", 0.0616, 0, 0.7952], ["Ba", "8j", 0.1486, 0.2943, 0.7689], ["Ge", "4i", 0.3669, 0, 0.5761], ["N", "4g", 0, 0.1686, 0]], "relaxed_in": "r²SCAN+rVV10", "starting_structure": "a calculated one from the Alexandria database"}, "values": {"band_gap_eV": 0.4, "gap_type": "indirect", "valence_top_at": "near k = (0.59, 0.01, −0.6)", "conduction_bottom_at": "Γ", "least_direct_gap_eV": 0.63, "least_direct_gap_at": "near k = (0.59, 0.04, −0.61)", "band_gap_with_spin_orbit_eV": 0.4}, "ground_state": {"method": "r²SCAN+rVV10", "program": "dft", "energy_above_hull_meV_per_atom": 72, "band_gap_eV": 0.29, "magnetic_order": "none"}, "notes_on_the_results": {"notes": ["Spin–orbit coupling doesn't change the gap in r²SCAN on this structure, and so is taken not to change HSE06's."]}, "run_times": {"this_property": ["HSE06 single point with band energies, 3 runs (10 atoms, 48 k-points): from 27 s (bands at 17 k-points) to 33 s (bands at 7 k-points) on 16 vCPUs (AMD EPYC), summing to 88 s.", "r²SCAN single point, 2 runs (10 atoms): 7 s (30 k-points) and 13 s (135 k-points) on 4 vCPUs (AMD EPYC).", "r²SCAN single point with band energies (10 atoms, 84 k-points, bands at 136 k-points): 14 s on 16 vCPUs (AMD EPYC).", "r²SCAN single point with band energies, 2 runs (10 atoms, 84 k-points): 15 s (bands at 29 k-points) and 19 s (bands at 30 k-points) on 4 vCPUs (AMD EPYC).", "r²SCAN+SOC single point with band energies (10 atoms, 48 k-points, with a search for the band edges over many further k-points): 18 s on 16 vCPUs (AMD EPYC).", "Together these used 36 vCPU-minutes.", "Of these, the runs added for a study of the band edges with spin–orbit coupling (methods run: r²SCAN, r²SCAN+SOC) used 12 vCPU-minutes.", "A calculation may also rest on runs that weren't added for it."]}}